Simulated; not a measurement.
{"formula": "TlCaCrCl6", "space_group": "P-31c", "property": "effective masses", "method": {"name": "r²SCAN+U+rVV10 without spin–orbit coupling or phonons, as the bare bands' conductivity masses, averaged over each edge's carriers at 300 K", "program": "The DFT code and BoltzTraP2 26.3.1"}, "notes": ["A carrier's mass is the harmonic mean over directions.", "The distance to the next band is the least at one k-point, among the states within 0.1 eV of the edge.", "The masses are averaged over magnetic domains.", "Spin–orbit coupling on its heavy atoms can change the masses markedly.", "The moments are held in their order, which a real crystal may have lost at 300 K. Another order, even of nearly the same energy, can halve or double a heavy mass.", "These masses can depend strongly on the U, and with the same U two codes differed by a quarter in one of our tests. Real carriers in such a crystal may hop as small polarons, which are left out.", "The remaining notes are on the crystal's structure and ground state.", "In our tests on five chlorides and bromides, the gap in r²SCAN with a U was up to 1.5 eV too narrow.", "r²SCAN+U+rVV10 can choose the wrong magnetic order, or give one to a crystal that really has none."], "caution": "Some of these results are doubtful; see the notes after them.", "values": {"electron_mass_mₑ": 4.9, "electron_masses_by_direction_mₑ": {"in the ab plane": 6.1, "along c": 3.6}, "electron_density_of_states_mass_mₑ": 6.3, "effective_density_of_conduction_states_at_300_K_per_cm3": 4e+20, "distance_to_the_next_conduction_band_of_its_spin_eV": 0.0, "hole_mass_mₑ": 0.74, "hole_masses_by_direction_mₑ": {"in the ab plane": 0.8, "along c": 0.65}, "hole_density_of_states_mass_mₑ": 0.71, "effective_density_of_valence_states_at_300_K_per_cm3": 1.5e+19, "distance_to_the_next_valence_band_of_its_spin_eV": 0.22}, "structure": {"cell": {"a": 6.702, "c": 13.169}, "sites": [["Tl", "2b", 0, 0, 0], ["Ca", "2c", "1/3", "2/3", 0.25], ["Cr", "2d", "2/3", "1/3", 0.25], ["Cl", "12i", 0.0398, 0.3892, 0.6443]], "relaxed_in": "r²SCAN+U+rVV10 (U = 1 eV on Cr)", "starting_structure": "a calculated one from the Alexandria database"}, "ground_state": {"method": "r²SCAN+U+rVV10", "program": "dft", "energy_above_hull_meV_per_atom": 49, "magnetic_order": "antiferromagnetic", "kind_of_order_is_decided_in_this_method": false}, "notes_on_the_results": {"notes": ["The magnetic cell is twice as large as the crystal's primitive cell. That folds the bands, so the next band can be the same one, brought from another wavevector.", "The remaining notes are on the crystal's structure and ground state.", "The magnetic order is undecided, since the lowest states are too close to rank with confidence."], "on_the_method": {"known_error": "We have no test on magnets or on bands as narrow as its electrons', whose masses depend strongly on the functional and the U, and whose real carriers often hop as small polarons."}}, "run_times": {"this_property": ["r²SCAN+U+rVV10 single point with band energies, 10 runs (36 atoms, 54 k-points, spin-polarised): from 34 s (bands at 1 k-point) to 7.3 min (bands at 133 k-points) on 16 vCPUs, summing to 30 min.", "BoltzTraP2, band interpolation and Boltzmann transport (36 atoms, 16 bands, 440 irreducible k-points): 11 s on 4 vCPUs (Intel Xeon).", "Together these used 7.9 vCPU-hours."]}}